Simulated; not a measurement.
{"film": "amorphous In–Ga–Zn oxide (In:Ga:Zn = 1:3:6)", "defect": "one added H", "method": "Plane-wave PAW DFT in VASP 6.6.1, with the potentials In_d, Ga_d_GW, Zn, O and H, at 450 eV, in a periodic amorphous cell of about 72 metal atoms, made self-consistent at the one k-point (¼, ¼, ¼). Each run begins with a rough one in PBEsol, which in a charged cell gives a BRMIX warning, as it starts from neutral atoms. Every run is a single point at a structure that r²SCAN relaxed in our DFT code, in a cell that a learned potential had quenched. A defect's structure is a minimum from a search about one site. It needn't be the lowest there, nor its charge the stable one. The cell has one defect for about 100 O, and a uniform background cancels any charge. Its O are matched to the perfect film's by the least movement, which also names any vacant site, and a distance from the defect is from the nearest of that site and its H. r²SCAN and LAK are meta-GGAs, and HSE06 is a screened hybrid. A quadrupole coupling, as NMR sees it, is C_Q = eQV_zz/h, where V_zz is the largest principal value in size of the electric field gradient at the nucleus, with the atoms at rest and no spin. η is that tensor's asymmetry, from 0 to 1, and near 1 the sign of C_Q means little. Q is 2.85783 for ²H, −25.58 for ¹⁷O, 772 for ¹¹⁵In, 107 for ⁷¹Ga and 122 for ⁶⁷Zn, in mb (Pyykkö, Mol. Phys. 116, 1328, 2018), the last good to 8%. The cores are frozen, so their polarisation is left out. The atoms described are any H, any hydroxyl's O, the nearest metal to any H on metal and, where electrons are trapped, the nearby metal or pair of metals whose spheres gain most s electrons in r²SCAN. Beside an H, those must also match the metals that hold the electrons in our DFT code. If that leaves no O or no metal, the most changed one is added, which is that within 4 Å whose 1s level the defect moves most, up or down. In, Ga and Zn count as bonded to O within 2.65, 2.35 and 2.5 Å, and to H within 2.45, 2.2 and 2.25, and H to O within 1.3.", "film's_making": "The film is modelled by 8 cubic, periodic and stoichiometric cells of 154 atoms, with no surface and no hydrogen of their own. A learned potential cooled each from a melt, at 10 K/ps from 1,900 to 700 K, at no pressure. r²SCAN relaxed the cells to zero pressure, though a cube keeps a shear stress of about 1 GPa, and aged them: it put a vacancy (neutral, and +2) or a proton at each O, or a hydride beside each metal atom, relaxed, undid that and relaxed again, and kept any form that was over 0.04 eV lower with no O–O or metal–metal bond. A wider search can still find lower ones. A sputtered or ALD film isn't made so, and its structure may differ.", "known_errors": "Against PySCF's r²SCAN with all electrons in 11 small molecules, the gradients at In, Ga and Zn were on average 10 to 12% too small with the usual potentials, and 2 to 4% with semicore ones, which free the next s and p shells. With either they were about 4% too small at O, and 3% too large at H. In four cells of amorphous InGaZnO₄, semicore potentials raised In's by 10%, Ga's by 9% and Zn's by 4%. No value here is corrected for that. In five defects' cells with the usual potentials, a cutoff of 600 eV or four k-points moved an element's in r²SCAN by under 1% on average. No larger cell was tried, and no second code has repeated a film.", "lab_check": "Against seven measured couplings of Zn, Ga and O in crystalline oxides and hydroxides, r²SCAN's median miss was 20%, which misses our bar of 15%, LAK's 20% and HSE06's 18%. r²SCAN's were 20 to 26% too small at three Ga, 43% at the one Zn, and up to 17% too large at three O. With semicore potentials, which we tried afterwards, its median miss was 18%. We found none at In or H, or in a film.", "series": "Quadrupole couplings: added H atoms in amorphous In–Ga–Zn oxide (In:Ga:Zn = 1:3:6)", "cell": {"name": "cell 2, site 124", "atoms_with_no_defect": "In7 Ga21 Zn42 O84", "side_Å": 12.38, "film's_density_g/cm³": 5.44}, "charge": "−1", "hydrogen_is": "H on metal", "atoms_within_4_Å_of_the_defect_or_described_below,_by_their_numbers_in_this_cell,_xyz_in_Å": "H 154: 0.00 0.00 0.00; Ga 9: 1.42 -0.01 0.71; Ga 11: -2.18 0.39 0.42; O 113: -1.84 1.22 -1.25; Zn 45: -0.66 0.27 -2.53; O 148: -1.58 0.70 2.08; O 122: 1.99 -1.88 -0.63; O 81: 2.67 0.82 -0.40; O 133: 1.29 -1.30 2.16; O 76: 1.32 1.29 2.15; O 150: -0.61 -1.61 -2.31; O 106: -2.60 -1.42 0.23; Zn 44: -0.14 -0.25 3.04; O 149: 0.74 1.74 -2.42; Zn 51: 1.34 -2.84 0.95; In 1: -0.54 3.03 -1.17; Ga 25: 1.05 -2.33 -2.16; Zn 52: -1.84 -2.63 -1.10; O 124: -0.36 -3.52 0.29; O 98: -1.00 3.38 0.79; Zn 55: 0.28 2.86 2.21; Ga 17: 2.46 2.35 -1.50", "about_this_form": ["This form came from a search for H on metal, which usually isn't the lowest at this charge: in r²SCAN a hydroxyl beside a metal–metal bond is often lower."], "nuclei": [{"nucleus": "²H of atom 154", "is": "an H on metal", "neighbours_(and_how_many_O_each_metal_has)": "Ga at 1.59 Å (3 O); nearest O at 2.54 and 2.71 Å", "C_Q_MHz": {"r²SCAN": 0.075, "LAK": 0.078, "HSE06": 0.076}, "η": {"r²SCAN": 0.07, "LAK": 0.07, "HSE06": 0.07}}, {"nucleus": "¹⁷O of atom 122", "is": "the most changed O within 4 Å", "neighbours_(and_how_many_O_each_metal_has)": "Ga at 1.85 Å (4 O), Zn at 1.93 Å (4 O), Zn at 1.96 Å (4 O)", "from_the_defect_Å": 2.81, "in_the_perfect_film": "Ga at 1.88 Å (4 O), Zn at 2.01 Å (4 O), Zn at 2.02 Å (4 O), Ga at 2.10 Å (5 O)", "moved_from_there_Å": 0.14, "in_the_perfect_film_in_r²SCAN": {"C_Q_MHz": 2.87, "η": 0.69}, "C_Q_MHz": {"r²SCAN": 2.85, "LAK": 2.71, "HSE06": 2.95}, "η": {"r²SCAN": 0.2, "LAK": 0.21, "HSE06": 0.22}}, {"nucleus": "⁷¹Ga of atom 9", "is": "the nearest metal to an H on metal", "neighbours": "O at 1.87, 1.94 and 1.94 Å; H at 1.59 Å; nearest metal Zn at 2.81 Å", "from_the_defect_Å": 1.59, "in_the_perfect_film": "O at 1.88, 1.90, 1.92, 1.97 and 2.10 Å; nearest metal Ga at 2.71 Å", "moved_from_there_Å": 0.7, "in_the_perfect_film_in_r²SCAN": {"C_Q_MHz": -19.3, "η": 0.91}, "C_Q_MHz": {"r²SCAN": 21.9, "LAK": 22.1, "HSE06": 22.4}, "η": {"r²SCAN": 0.15, "LAK": 0.14, "HSE06": 0.14}}], "other_atoms_within_4_Å": {"columns": "the atom (and its neighbours), its distance from the defect in Å, C_Q in MHz in the perfect film in r²SCAN, the same here in r²SCAN, LAK and HSE06, and η here in r²SCAN", "rows": ["Ga 11 (4 O) 2.25 -19.3 -21.3 -21.6 -22.4 0.55", "O 113 (InGaZn2) 2.54 -2.24 2.13 2.10 -2.22 1.00", "Zn 45 (4 O) 2.63 18.1 -17.3 -17.4 -18.2 0.89", "O 148 (GaZn2) 2.71 4.76 4.59 4.37 4.70 0.85", "O 81 (Ga3) 2.82 5.20 5.48 5.16 5.67 0.49", "O 133 (GaZn3) 2.83 -1.72 -1.76 -1.78 -1.82 0.90", "O 76 (GaZn3) 2.84 3.63 3.03 2.87 3.16 0.70", "O 150 (GaZn2) 2.88 5.57 5.51 5.19 5.66 0.28", "O 106 (Ga2Zn) 2.97 4.78 4.83 4.54 4.99 0.35", "Zn 44 (5 O) 3.06 21.4 20.8 21.4 21.5 0.27", "O 149 (InGaZn2) 3.07 2.68 -2.72 -2.57 -2.77 0.94", "Zn 51 (4 O) 3.28 -19.6 -11.6 -11.8 -12.1 0.70", "In 1 (5 O) 3.29 178 183 179 192 0.68", "Ga 25 (4 O) 3.34 22.7 23.0 23.0 24.0 0.45", "Zn 52 (5 O) 3.39 15.1 13.7 14.0 14.0 0.93", "O 124 (GaZn3) 3.55 1.51 1.33 1.21 1.32 0.55", "O 98 (InGaZn) 3.62 5.47 5.18 4.87 5.35 0.52", "Zn 55 (4 O) 3.63 -16.5 -16.7 -16.9 -17.4 0.28", "Ga 17 (5 O) 3.72 -13.2 14.8 14.9 15.4 0.34"]}, "run_times": ["r²SCAN ground state, with core levels and field gradients, in VASP, 2 runs (154 to 155 atoms): 357 to 463 s each on 16 vCPUs (Intel Xeon).", "LAK ground state, with core levels and field gradients, in VASP (155 atoms): 793 s on 16 vCPUs (AMD EPYC).", "HSE06 ground state, with core levels and field gradients, in VASP (155 atoms): 2,660 s on 16 vCPUs (AMD EPYC)."]}